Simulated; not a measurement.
{"formula": "BAs", "space_group": "F-43m", "property": "relaxed structure and ground state", "method": {"name": "PBE", "program": "dft", "in_general": "The crystal is relaxed with density functional theory in a plane-wave PAW code, using PBE, a GGA functional, with spin. DFT starts from a learned potential's guess (PET-MAD or PET-OMat) where that lies near the starting structure, and from the starting structure too where the guess goes far. A few collinear magnetic orders are tried wherever a moment survives, and the relaxation keeps the starting symmetry unless such an order lowers it. All this is at 0 K, for perfectly ordered crystals, without zero-point energy, spin–orbit coupling, a Hubbard U or long-range dispersion forces."}, "values": {"volume_Å3_per_atom": 13.9, "density_g_per_cm3": 5.12, "formation_energy_eV_per_atom": -0.027, "band_gap_eV": 1.21, "least_direct_gap_eV": 3.25, "magnetic_order": "none"}, "structure": {"cell": {"a": 4.809}, "sites": [["B", "4a", 0, 0, 0], ["As", "4c", 0.25, 0.25, 0.25]], "relaxed_in": "PBE", "starting_structure": "a measured one from the Crystallography Open Database", "before_relaxation": {"space_group": "F-43m", "cell": {"a": 4.777}, "sites": [["B", "4a", 0, 0, 0], ["As", "4c", 0.25, 0.25, 0.25]]}}, "measured": ["Measured at an unlisted temperature: a = 4.777 Å (Wyckoff, Crystal Structures, volume 1, 1963; COD 9008833). The relaxed volume is 2.0% larger."], "notes_on_the_results": {"notes": ["Relaxed BAs: space group F-43m, 2 atoms in the primitive cell, 13.90 Å³ per atom, 5.12 g/cm³", "Neighbours: B has 4 As at 2.08 Å. As has 4 B at 2.08 Å.", "Formation energy: −0.027 eV per atom, from α-rhombohedral B (space group R-3m) and grey As (space group R-3m).", "Magnetism: no moments survive from a start with parallel spins.", "Band gap (PBE): 1.21 eV, indirect, from Γ to a point near k = (0.78, 0, 0). The least direct gap is 3.25 eV, at Γ. Here k is in the reciprocal axes of the conventional cell."]}, "run_times": {"this_calculation": ["PBE single point, 2 runs (2 atoms): 1 s (7×7×7 k-mesh, spin-polarised) and 1 s (11×11×11 k-mesh) on 4 vCPUs (Intel Xeon).", "PBE relaxation (2 atoms, 7×7×7 k-mesh, 4 steps): 2 s on 4 vCPUs (Intel Xeon).", "PBE single point with band energies, 2 runs (2 atoms, 7×7×7 k-mesh): 1 s (bands at 73 k-points) and 1 s (bands at 8 k-points) on 4 vCPUs (Intel Xeon).", "Together these used 24 vCPU-seconds."]}}